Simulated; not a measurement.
{"formula": "LaFeTeO6", "space_group": "P-31c", "property": "dielectric response", "method": {"name": "r²SCAN+U (U = 2.5 eV on Fe) finite displacements for the vibrations and the Born charges, by forces and Berry phases, and HSE06 perturbation theory for the electronic permittivity, at 0 K, in its magnetic order and averaged over that order's domains", "program": "dft", "known_error": "In our tests of this method on magnetic insulators in which HSE06 gave a value, most of them with a U, the electronic permittivity was typically 5% from the measured one (12 crystals, whose mean errors reached 10%), and the static one typically 7% (15, many measured at room temperature, whose mean errors reached 21%)."}, "notes": ["Perturbation theory here doesn't take r²SCAN with spin, so the electronic permittivity is HSE06's, on the same structure.", "The indices and the reflectance, at normal incidence, hold well below the gap and above the vibrations, and the polarisability is by Clausius and Mossotti's relation. A single permittivity is a mean over directions, and the single index and the reflectance follow from the mean electronic permittivity. The principal indices are listed lowest first, and the birefringence is their spread.", "Tensors have x along a and y in the plane of a and b, and a Born tensor is that of the atom at its site's listed position, with a row for each direction of the field.", "The listed frequencies are harmonic, at Γ and transverse, with each degenerate set given once. Stability away from Γ wasn't calculated.", "The values leave out spin–orbit coupling.", "The remaining notes are on the crystal's structure and ground state.", "In our tests on oxides, the gap in r²SCAN with a U missed measured ones by 0.5 eV on average, and was about as often too wide as too narrow.", "r²SCAN+U can choose the wrong magnetic order, or give one to a crystal that really has none."], "structure": {"cell": {"a": 5.22, "c": 10.386}, "sites": [["La", "2b", 0, 0, 0], ["Fe", "2c", "1/3", "2/3", 0.25], ["Te", "2d", "2/3", "1/3", 0.25], ["O", "12i", 0.0144, 0.379, 0.645]], "relaxed_in": "r²SCAN+U (U = 2.5 eV on Fe)", "starting_structure": "a calculated one from the Materials Project"}, "values": {"static_permittivity": 15.6, "electronic_permittivity": 3.82, "ionic_permittivity": 11.7, "refractive_index": 1.95, "principal_refractive_indices": [1.87, 1.996, 1.996], "birefringence": 0.127, "reflectance_below_the_gap": 0.104, "electronic_polarisability_Å3_per_formula_unit": 14.2, "static_permittivity_tensor": [[16.5, 0, 0], [0, 16.5, 0], [0, 0, 13.8]], "electronic_permittivity_tensor": [[3.99, 0, 0], [0, 3.99, 0], [0, 0, 3.5]], "born_charges_e": [{"site": "La", "mean": 4.53, "tensor": [[4.17, -0.07, 0], [0.07, 4.17, 0], [0, 0, 5.26]]}, {"site": "Fe", "mean": 3.41, "tensor": [[3.92, 0, 0], [0, 3.92, 0], [0, 0, 2.37]]}, {"site": "Te", "mean": 5.12, "tensor": [[5.69, 0, 0], [0, 5.69, 0], [0, 0, 3.97]]}, {"site": "O", "mean": -2.18, "tensor": [[-2.38, -0.22, 0.36], [-0.18, -2.21, -0.69], [0.36, -0.76, -1.93]]}], "infrared_active_frequencies_cm-1": [94, 120, 124, 166, 191, 263, 292, 329, 393, 467, 472, 557, 612, 646], "permittivity_that_each_adds": [0.06, 3.89, 2.15, 0.07, 0.05, 0.4, 1.67, 0.09, 1.26, 0.58, 1.02, 0.09, 0.25, 0.19], "other_optical_frequencies_cm-1": [85, 126, 159, 182, 219, 294, 302, 304, 331, 333, 406, 479, 526, 574, 587, 590, 657, 708, 709, 716], "highest_polar_longitudinal_frequency_cm-1": 723}, "ground_state": {"method": "r²SCAN+U", "program": "dft", "energy_above_hull_meV_per_atom": 0, "magnetic_order": "antiferromagnetic"}, "notes_on_the_results": {"notes": ["Of the 11.7 that the ions add to the mean permittivity, 3.89 comes from the vibration at 120 cm⁻¹ (kinetic energy 65% La, 16% O and 14% Te), 2.15 from that at 124 cm⁻¹ (48% La, 36% O and 15% Te) and 1.67 from that at 292 cm⁻¹ (66% O and 32% Fe). The polar vibrations' mean frequency, weighted by what each adds and taken over inverse squares, is 160 cm⁻¹.", "The lowest optical vibration's kinetic energy is 46% Te, 34% O and 20% Fe, and the highest one's 82% O and 14% Te.", "The structure's symmetry forbids piezoelectricity.", "For comparison, the crystal was relaxed again and calculated wholly in PBEsol, with a U of 3.5 eV on Fe. Its volume there is 0.8% smaller. Its gap on the k-mesh is then 2.05 eV. That gives a mean electronic permittivity of 4.56 and a static one of 17.2, with the lowest vibration at 85 cm⁻¹. That relaxation, and any run in PBEsol with phonons or Berry phases, count in this record's times, but not in its values."]}, "run_times": {"this_property": ["r²SCAN+U finite-difference Γ-point phonons with their ground state (36 atoms, 36 k-points, spin-polarised): 18 min on 16 vCPUs (Intel Xeon).", "r²SCAN+U single point with Berry-phase polarisation, 28 runs (36 atoms, 72 k-points, spin-polarised): 42 s to 2.8 min each on 16 vCPUs, summing to 49 min.", "HSE06 single point (36 atoms, 8 k-points, spin-polarised): 80 s on 16 vCPUs (Intel Xeon).", "HSE06 DFPT permittivity and Born charges with their ground state (36 atoms, 8 k-points, further k-points of its own for the field's response, spin-polarised): 8.8 min on 32 vCPUs (Intel Xeon).", "PBEsol+U single point (36 atoms, 24 k-points, spin-polarised): 32 s on 4 vCPUs (AMD EPYC).", "PBEsol+U single point (36 atoms, 90 k-points, spin-polarised): 21 s on 16 vCPUs (AMD EPYC).", "PBEsol+U relaxation (36 atoms, 24 k-points, spin-polarised, 6 steps): 24 s on 16 vCPUs (AMD EPYC).", "PBEsol+U single point with band energies, 3 runs (36 atoms, 90 k-points, spin-polarised): from 29 s (bands at 10 k-points) to 54 s (bands at 75 k-points) on 16 vCPUs (AMD EPYC), summing to 2.1 min.", "PBEsol+U DFPT Γ-point phonons, permittivity and Born charges with their ground state (36 atoms, 45 k-points, further k-points of its own for the field's response, spin-polarised): 9.8 min on 16 vCPUs (Intel Xeon).", "Together these used 26 vCPU-hours."]}}